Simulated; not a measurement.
{"formula": "ScV6Ga6", "space_group": "Immm", "property": "Bader charges", "method": {"name": "r²SCAN, with Bader's analysis of the density", "program": "our DFT code", "known_error": "In our tests on over 100 crystals, our DFT code's and VASP's mean charges of an element differed by 0.01 e in the median, and by about 0.3 e at most, in perchlorates, where our DFT code's match a calculation with all the electrons."}, "notes": ["Sites are numbered by element in the order of the structure's list, and are given only where an element's atoms differ by 0.05 e or more.", "A Bader charge is not an oxidation state: in a salt it's usually smaller, and in an alloy it also counts how the atoms share the space.", "Our own script averages the atoms' charges, and gives any maximum of the density on a bond between two like atoms of a non-metal or metalloid to those atoms.", "Electrons between the atoms, as in an electride, count as an atom's unless the density has a maximum there.", "The remaining notes are on the crystal's structure and ground state.", "r²SCAN can give a metal moments that are too large, or that the real one lacks, and can choose the wrong order."], "caution": "The crystal's structure or ground state is in some doubt; see the notes after the results.", "structure": {"cell": {"a": 5.139, "b": 8.969, "c": 8.914}, "sites": [["Sc", "2a", 0, 0, 0], ["V", "4j", 0.5, 0, 0.2441], ["V", "8k", 0.25, 0.25, 0.25], ["Ga", "4g", 0, 0.3402, 0], ["Ga", "4h", 0, 0.3295, 0.5], ["Ga", "4i", 0, 0, 0.3093]], "relaxed_in": "r²SCAN", "starting_structure": "a calculated one from the Open Quantum Materials Database"}, "values": {"mean_charges_e": {"Sc": 1.53, "V": 0.52, "Ga": -0.78}, "charges_of_unlike_sites_e": {"Ga1": -0.59, "Ga2": -0.89, "Ga3": -0.84}, "mean_basin_volumes_Å3": {"Sc": 11.7, "V": 12.5, "Ga": 19.8}}, "ground_state": {"method": "r²SCAN", "program": "our DFT code", "energy_above_hull_meV_per_atom": 122, "magnetic_order": "ferrimagnetic"}, "notes_on_the_results": {"notes": ["The remaining notes are on the crystal's structure and ground state.", "In its magnetic order, a distortion strains the crystal by up to 0.9% and shifts atoms by up to 0.05 Å, which is averaged out in the structure that is given."]}, "run_times": {"this_property": ["Our DFT code, r²SCAN single point with Bader charges (13 atoms, 500 k-points, spin-polarised): 2.3 min on 16 vCPUs (Intel Xeon)."]}}